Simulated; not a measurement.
{"material": "TiB₂ on InP(110)", "family": "semiconductors under one contact", "design": {"semiconductor": "InP", "face": "(110)", "contact": "TiB2"}, "name": "TiB₂ on InP(110)", "semiconductor": "InP", "semiconductor_face": "(110)", "contact": "TiB2", "contact_structure": "AlB₂ type", "contact_space_group": "P6/mmm", "spin": "none, so any magnetic order is left out", "terminating_element": null, "segregated_element": null, "method": "Periodic cells of alternating semiconductor and contact, each with two interfaces and its own orientation of the contact, which takes the strain. The learned potential PET-MAD chose each cell's endings and arrangement. Our DFT code then relaxed all but the semiconductor's middle in r²SCAN (PAW, 480 eV). A barrier joins r²SCAN's Fermi level to the bulk's HSE06 band edges through the electrostatic potential in that middle, with spin–orbit coupling in the valence edge. It and the interface energy are means of the cell's two interfaces. The interface energy is against the bulk semiconductor and the strained contact, whose strain energy is the learned potential's, at the chemical potentials given, which are in the middle of any range that is left free, and against the pure element for any added atoms. That with no reservoir has each cell at the potentials that favour it least, of those that the two crystals allow. A relaxation has settled once its forces are under 0.12 eV/Å and the next step promises under 0.03 eV, or once they are under 0.35 eV/Å and two steps have gained under 0.03 eV.", "check_against_measurements": {"summary": "The calculated electron barriers were compared with 84 published values, for cleanly laid metals and a few silicides on 16 semiconductors, and their difference between two semiconductors under one contact was 0.42 eV off (root mean square), or 0.38 eV without two partly finished cases. Diamond, SiC, GaN and ZnO were then set aside, as their barriers had been 0.6 to 1.2 eV off in separate checks of changing the contact, and on the other eleven it was 0.30 eV off, against 0.58 eV for predicting none, with barriers that were 0.16 eV too low on average, and nearly 0.4 eV on ZnS, ZnTe and CdTe. The difference between two contacts on one III–V crystal was worse than predicting none, and so was that between two nitrides or other such compounds on Si or Ge. On Ge, counting a later comparison, six of the seven contacts that were calculated under 0.35 eV measure 0.49 to 0.60. The ordered alloys, InAs, GaSb, AlSb, AlP, BP, BAs, BeTe, CdSe, the polar faces of CdS, compound contacts on any of these but Si and Ge, hole barriers, interface energies and the effect of changing the face are unchecked.", "properties": {"electron barrier": {"bar": "missed, with an error in a change of 0.42 eV, against a bar of 0.40 and 1.50 for predicting no change, once two partly finished cases are counted", "least_change_taken_as_resolved": "0.45 eV"}}, "failed": {"a barrier's change between two contacts on one III–V crystal": "an error in a change of 0.22 eV, against a bar of 0.40 and 0.17 for predicting no change", "a barrier's change between two nitrides or other such compounds on Si or Ge": "an error in a change of 0.36 eV, against a bar of 0.40 and 0.26 for predicting no change"}}, "notes": ["every interface is clean and at 0 K; the search lets the outer 3 to 4 Å of each crystal mix, which for a reactive metal can take up most or all of the contact, as that may be only 11 Å thick", "the search is short and can miss the lowest arrangement, and the barriers have no image lowering or band bending", "the k-mesh is shifted to leave out the zone's centre, so states at a band's very edge aren't sampled; a negative barrier means that the Fermi level lies in the band, and its size is rough", "VASP supplied the band edges' small steps from the k-mesh to the true extrema, and the spin–orbit shift"], "caution": "Some of these results are doubtful; see the notes after them.", "electron_barrier_eV": 0.4, "hole_barrier_eV": 0.94, "hse06_band_gap_eV": 1.34, "interface_energy_J_per_m2": 2.16, "interface_energy_with_no_reservoir_J_per_m2": 3.28, "values_are": "means over the cells", "cells_without_a_result": 0, "barrier_standard_error_eV": 0.15, "barrier_standard_error_is": "from these cells' scatter", "chemical_potentials_against_the_elements_eV": {"In": -0.38, "P": -0.38, "Ti": -1.68, "B": -0.84}, "cells": [{"contact_face": "(10-10)", "contact_strains_percent": [-2.4, -2.8], "area_angstrom2": 73.9, "formula": "B80In42P46Ti48", "electron_barrier_eV": 0.55, "hole_barrier_eV": 0.78, "interface_energy_J_per_m2": 1.87, "rough_electron_barriers_at_the_semiconductors_upper_and_lower_faces_from_the_field_in_its_middle_eV": [0.5, 0.61], "k_mesh": [4, 2, 1], "largest_force_eV_per_angstrom": 0.038, "relaxation_settled": true, "thickest_mixed_layer_angstrom": 0.0, "contact_atoms": 128, "contact_atoms_over_3.6_angstrom_from_the_semiconductors": 80, "structure_from_the_learned_potential": {"lattice_angstrom": [[0.0, 5.904, 0.0], [-12.523, 0.0, 0.0], [-3.646, 0.493, 44.871]], "species": ["Ti", "Ti", "Ti", "Ti", "Ti", "Ti", "Ti", "Ti", "B", "B", "B", "B", "B", "B", "B", "B", "B", "B", "B", "B", "B", "B", "B", "B", "Ti", "Ti", "Ti", "Ti", "Ti", "Ti", "Ti", "Ti", "P", "P", "P", "P", "P", "In", "In", "In", "In", "P", "In", "In", "P", "P", "P", "P", "In", "In", "In", "P", "In", "In", "P", "P", "In", "P", "In", "In", "In", "P", "P", "P", "In", "In", "In", "P", "P", "P", "In", "In", "In", "P", "P", "P", "In", "In", "In", "P", "P", "P", "In", "In", "In", "P", "P", "P", "In", "In", "In", "P", "P", "P", "P", "In", "In", "P", "P", "In", "P", "P", "In", "In", "In", "P", "P", "In", "In", "P", "P", "In", "In", "In", "In", "P", "P", "P", "P", "P", "Ti", "Ti", "Ti", "Ti", "Ti", "Ti", "Ti", "Ti", "B", "B", "B", "B", "B", "B", "B", "B", "B", "B", "B", "B", "B", "B", "B", "B", "Ti", "Ti", "Ti", "Ti", "Ti", "Ti", "Ti", "Ti", "B", "B", "B", "B", "B", "B", "B", "B", "B", "B", "B", "B", "B", "B", "B", "B", "Ti", "Ti", "Ti", "Ti", "Ti", "Ti", "Ti", "Ti", "B", "B", "B", "B", "B", "B", "B", "B", "B", "B", "B", "B", "B", "B", "B", "B", "Ti", "Ti", "Ti", "Ti", "Ti", "Ti", "Ti", "Ti", "B", "B", "B", "B", "B", "B", "B", "B", "B", "B", "B", "B", "B", "B", "B", "B"], "cartesian_positions_angstrom": [[-2.086, 3.916, -18.554], [-11.475, 3.922, -18.547], [-5.218, 3.921, -18.544], [-8.346, 3.927, -18.532], [-2.087, 0.962, -18.539], [-11.475, 0.969, -18.53], [-5.218, 0.968, -18.528], [-8.346, 0.975, -18.519], [-0.526, 2.441, -17.673], [-3.647, 2.44, -17.67], [-0.524, 5.383, -17.66], [-3.649, 5.38, -17.654], [-9.905, 2.458, -17.643], [-6.788, 2.456, -17.641], [-9.905, 5.398, -17.638], [-6.785, 5.396, -17.635], [-0.52, 3.912, -16.81], [-3.646, 3.91, -16.796], [-9.909, 3.927, -16.783], [-0.525, 0.956, -16.788], [-6.783, 3.926, -16.782], [-3.648, 0.951, -16.786], [-9.913, 0.982, -16.768], [-6.779, 0.978, -16.764], [-11.512, 2.471, -15.968], [-5.183, 2.468, -15.968], [-2.089, 2.464, -15.961], [-11.481, 5.344, -15.918], [-2.084, 5.328, -15.906], [-5.206, 5.339, -15.895], [-8.342, 5.39, -15.842], [-8.346, 2.511, -15.827], [-9.973, 0.972, -14.77], [-0.534, 0.956, -14.775], [-6.721, 1.004, -14.761], [-3.632, 0.969, -14.758], [-8.338, 4.258, -13.565], [-1.444, 3.622, -13.315], [-5.848, 3.517, -13.277], [-10.701, 3.306, -13.256], [-4.162, 0.024, -11.656], [-2.045, 1.595, -11.578], [-8.343, 0.076, -11.564], [-0.102, 5.772, -11.534], [-6.217, 1.577, -11.523], [-10.536, 1.434, -11.462], [-4.148, 4.466, -9.463], [-8.348, 4.451, -9.452], [-2.094, 2.924, -9.392], [-6.244, 2.981, -9.383], [-10.439, 2.938, -9.373], [-0.006, 4.408, -9.345], [-4.173, 5.893, -7.326], [-8.339, 5.889, -7.327], [-6.257, 1.479, -7.308], [-2.092, 1.469, -7.294], [-12.521, 5.914, -7.295], [-10.42, 1.467, -7.288], [-10.436, 2.952, -5.218], [-6.262, 2.952, -5.218], [-2.087, 2.952, -5.218], [0.0, 4.428, -5.218], [-8.349, 4.428, -5.218], [-4.174, 4.428, -5.218], [-8.349, 0.0, -3.131], [-4.174, 0.0, -3.131], [0.0, 0.0, -3.131], [-10.436, 1.476, -3.131], [-6.262, 1.476, -3.131], [-2.087, 1.476, -3.131], [-6.262, 2.952, -1.044], [-2.087, 2.952, -1.044], [-10.436, 2.952, -1.044], [-8.349, 4.428, -1.044], [-4.174, 4.428, -1.044], [0.0, 4.428, -1.044], [-4.174, 0.0, 1.044], [0.0, 0.0, 1.044], [-8.349, 0.0, 1.044], [-6.262, 1.476, 1.044], [-2.087, 1.476, 1.044], [-10.436, 1.476, 1.044], [-2.087, 2.952, 3.131], [-10.436, 2.952, 3.131], [-6.262, 2.952, 3.131], [-4.174, 4.428, 3.131], [0.0, 4.428, 3.131], [-8.349, 4.428, 3.131], [0.0, 0.0, 5.218], [-8.349, 0.0, 5.218], [-4.174, 0.0, 5.218], [-2.087, 1.476, 5.218], [-10.436, 1.476, 5.218], [-6.262, 1.476, 5.218], [-4.179, 4.4, 7.263], [-2.076, 2.969, 7.284], [-6.284, 2.968, 7.285], [-8.385, 4.435, 7.32], [-12.495, 4.436, 7.32], [-10.442, 2.916, 7.364], [-2.102, 1.419, 9.299], [-6.26, 1.418, 9.303], [-4.182, 5.826, 9.363], [-8.396, 0.03, 9.395], [-12.494, 0.03, 9.397], [-10.444, 1.597, 9.611], [-4.18, 4.198, 11.368], [-2.007, 2.736, 11.489], [-6.363, 2.74, 11.49], [-8.22, 4.564, 11.549], [-0.146, 4.562, 11.553], [-10.444, 3.246, 11.762], [-1.227, 0.366, 13.243], [-7.156, 0.362, 13.26], [-4.189, 5.602, 13.512], [-10.429, 2.912, 14.5], [-10.431, -0.009, 14.607], [-7.271, 2.972, 14.628], [-1.057, 2.974, 14.63], [-4.166, 2.937, 14.635], [-8.846, 1.462, 15.785], [-8.853, 4.416, 15.789], [-5.726, 1.408, 15.792], [-12.008, 1.461, 15.787], [-2.604, 1.41, 15.794], [-12.001, 4.416, 15.792], [-2.588, 4.459, 15.803], [-5.743, 4.455, 15.809], [-10.427, -0.011, 16.64], [-4.164, 2.939, 16.646], [-10.426, 2.938, 16.65], [-7.282, 2.937, 16.66], [-1.048, 2.938, 16.66], [-1.029, 5.891, 16.678], [-7.301, 5.891, 16.678], [-4.165, 5.889, 16.701], [-10.427, 1.467, 17.508], [-10.427, 4.41, 17.51], [-7.291, 1.458, 17.527], [-1.04, 1.458, 17.528], [-4.165, 1.461, 17.53], [-4.164, 4.415, 17.532], [-7.295, 4.419, 17.531], [-1.036, 4.419, 17.532], [-8.862, 2.939, 18.402], [-11.991, 2.94, 18.403], [-5.73, 2.94, 18.409], [-8.861, 5.891, 18.404], [-11.992, 5.892, 18.405], [-2.6, 2.94, 18.41], [-5.731, 5.89, 18.422], [-2.599, 5.891, 18.422], [-1.035, 1.466, 19.303], [-10.427, 1.464, 19.29], [-7.296, 1.466, 19.302], [-4.165, 1.467, 19.305], [-1.034, 4.413, 19.305], [-10.427, 4.416, 19.291], [-7.297, 4.413, 19.304], [-4.165, 4.411, 19.306], [-1.034, 5.892, 20.179], [-10.427, 5.891, 20.172], [-7.297, 5.891, 20.177], [-4.165, 5.89, 20.18], [-1.033, 2.939, 20.181], [-10.427, 2.939, 20.171], [-7.298, 2.938, 20.179], [-4.165, 2.939, 20.183], [-11.991, 4.416, 21.05], [-8.863, 4.415, 21.048], [-5.731, 4.414, 21.052], [-2.598, 4.415, 21.054], [-11.991, 1.465, 21.05], [-8.863, 1.464, 21.049], [-5.731, 1.464, 21.052], [-2.598, 1.465, 21.054], [-1.033, 5.891, 21.935], [-10.428, 5.891, 21.931], [-7.298, 5.89, 21.931], [-4.165, 5.89, 21.932], [-1.033, 2.939, 21.936], [-10.428, 2.939, 21.931], [-7.298, 2.938, 21.932], [-4.165, 2.938, 21.934], [-1.032, 4.416, 22.815], [-10.428, 4.415, 22.812], [-7.298, 4.414, 22.81], [-4.164, 4.414, 22.811], [-1.032, 1.463, 22.814], [-10.428, 1.463, 22.812], [-7.298, 1.461, 22.809], [-4.164, 1.461, 22.81], [-11.991, 2.939, 23.692], [-8.864, 2.938, 23.689], [-5.731, 2.936, 23.685], [-2.597, 2.938, 23.69], [-11.991, 5.893, 23.693], [-8.864, 5.892, 23.691], [-5.731, 5.89, 23.688], [-2.597, 5.892, 23.692], [-1.031, 4.416, 24.572], [-10.429, 4.416, 24.572], [-7.298, 4.412, 24.562], [-4.165, 4.413, 24.562], [-1.031, 1.464, 24.57], [-10.429, 1.464, 24.57], [-7.298, 1.459, 24.561], [-4.165, 1.46, 24.561], [-1.03, 2.939, 25.448], [-10.43, 2.938, 25.449], [-7.297, 2.932, 25.435], [-4.166, 2.932, 25.434], [-1.031, 5.895, 25.451], [-10.429, 5.894, 25.452], [-7.298, 5.888, 25.441], [-4.166, 5.89, 25.439]]}, "structure_relaxed_in_r2scan": {"lattice_angstrom": [[0.0, 5.904, 0.0], [-12.523, 0.0, 0.0], [-3.649, 0.437, 44.877]], "species": ["Ti", "Ti", "Ti", "Ti", "Ti", "Ti", "Ti", "Ti", "B", "B", "B", "B", "B", "B", "B", "B", "B", "B", "B", "B", "B", "B", "B", "B", "Ti", "Ti", "Ti", "Ti", "Ti", "Ti", "Ti", "Ti", "P", "P", "P", "P", "P", "In", "In", "In", "In", "P", "In", "In", "P", "P", "P", "P", "In", "In", "In", "P", "In", "In", "P", "P", "In", "P", "In", "In", "In", "P", "P", "P", "In", "In", "In", "P", "P", "P", "In", "In", "In", "P", "P", "P", "In", "In", "In", "P", "P", "P", "In", "In", "In", "P", "P", "P", "In", "In", "In", "P", "P", "P", "P", "In", "In", "P", "P", "In", "P", "P", "In", "In", "In", "P", "P", "In", "In", "P", "P", "In", "In", "In", "In", "P", "P", "P", "P", "P", "Ti", "Ti", "Ti", "Ti", "Ti", "Ti", "Ti", "Ti", "B", "B", "B", "B", "B", "B", "B", "B", "B", "B", "B", "B", "B", "B", "B", "B", "Ti", "Ti", "Ti", "Ti", "Ti", "Ti", "Ti", "Ti", "B", "B", "B", "B", "B", "B", "B", "B", "B", "B", "B", "B", "B", "B", "B", "B", "Ti", "Ti", "Ti", "Ti", "Ti", "Ti", "Ti", "Ti", "B", "B", "B", "B", "B", "B", "B", "B", "B", "B", "B", "B", "B", "B", "B", "B", "Ti", "Ti", "Ti", "Ti", "Ti", "Ti", "Ti", "Ti", "B", "B", "B", "B", "B", "B", "B", "B", "B", "B", "B", "B", "B", "B", "B", "B"], "cartesian_positions_angstrom": [[-2.082, 3.953, -18.553], [-11.47, 3.954, -18.544], [-5.214, 3.955, -18.54], [-8.342, 3.96, -18.524], [-2.082, 0.997, -18.531], [-11.469, 1.003, -18.519], [-5.215, 1.003, -18.516], [-8.342, 1.005, -18.507], [-0.521, 2.477, -17.666], [-3.641, 2.478, -17.665], [-0.517, 5.42, -17.656], [-3.648, 5.421, -17.652], [-9.898, 2.492, -17.635], [-6.785, 2.49, -17.634], [-9.903, 5.429, -17.631], [-6.778, 5.429, -17.627], [-0.518, 3.949, -16.81], [-3.642, 3.949, -16.804], [-9.909, 3.962, -16.776], [-0.524, 0.991, -16.776], [-6.777, 3.963, -16.776], [-3.64, 0.992, -16.774], [-9.907, 1.014, -16.757], [-6.775, 1.01, -16.751], [-11.506, 2.513, -15.959], [-5.18, 2.507, -15.964], [-2.084, 2.513, -15.954], [-11.483, 5.39, -15.914], [-2.083, 5.375, -15.915], [-5.197, 5.386, -15.896], [-8.338, 5.42, -15.821], [-8.338, 2.55, -15.825], [-9.961, 1.021, -14.765], [-0.54, 0.988, -14.774], [-6.711, 1.041, -14.751], [-3.625, 1.007, -14.769], [-8.346, 4.216, -13.575], [-1.574, 3.678, -13.239], [-5.79, 3.545, -13.239], [-10.789, 3.382, -13.253], [-4.183, -0.02, -11.582], [-2.065, 1.539, -11.605], [-8.35, 0.052, -11.574], [-0.097, 5.757, -11.525], [-6.224, 1.535, -11.558], [-10.536, 1.423, -11.518], [-4.154, 4.415, -9.429], [-8.354, 4.424, -9.467], [-2.088, 2.88, -9.407], [-6.255, 2.936, -9.397], [-10.44, 2.902, -9.395], [-0.006, 4.381, -9.348], [-4.176, 5.884, -7.325], [-8.346, 5.871, -7.34], [-6.265, 1.463, -7.308], [-2.093, 1.453, -7.293], [-12.52, 5.895, -7.304], [-10.424, 1.455, -7.293], [-10.436, 2.952, -5.218], [-6.262, 2.952, -5.218], [-2.087, 2.952, -5.218], [0.0, 4.428, -5.218], [-8.349, 4.428, -5.218], [-4.174, 4.428, -5.218], [-8.349, 0.0, -3.131], [-4.174, 0.0, -3.131], [0.0, 0.0, -3.131], [-10.436, 1.476, -3.131], [-6.262, 1.476, -3.131], [-2.087, 1.476, -3.131], [-6.262, 2.952, -1.044], [-2.087, 2.952, -1.044], [-10.436, 2.952, -1.044], [-8.349, 4.428, -1.044], [-4.174, 4.428, -1.044], [0.0, 4.428, -1.044], [-4.174, 0.0, 1.044], [0.0, 0.0, 1.044], [-8.349, 0.0, 1.044], [-6.262, 1.476, 1.044], [-2.087, 1.476, 1.044], [-10.436, 1.476, 1.044], [-2.087, 2.952, 3.131], [-10.436, 2.952, 3.131], [-6.262, 2.952, 3.131], [-4.174, 4.428, 3.131], [0.0, 4.428, 3.131], [-8.349, 4.428, 3.131], [0.0, 0.0, 5.218], [-8.349, 0.0, 5.218], [-4.174, 0.0, 5.218], [-2.087, 1.476, 5.218], [-10.436, 1.476, 5.218], [-6.262, 1.476, 5.218], [-4.175, 4.426, 7.271], [-2.068, 3.001, 7.25], [-6.282, 3.001, 7.251], [-8.384, 4.464, 7.332], [-12.488, 4.464, 7.332], [-10.436, 2.943, 7.35], [-2.087, 1.46, 9.251], [-6.262, 1.46, 9.253], [-4.174, 5.882, 9.355], [-8.397, 0.074, 9.409], [-12.476, 0.073, 9.409], [-10.436, 1.663, 9.609], [-4.172, 4.249, 11.361], [-1.98, 2.876, 11.367], [-6.365, 2.878, 11.368], [-8.216, 4.658, 11.601], [-0.13, 4.658, 11.602], [-10.434, 3.27, 11.807], [-1.43, 0.575, 12.985], [-6.923, 0.579, 12.987], [-4.175, 5.601, 13.562], [-10.427, 2.884, 14.545], [-10.428, -0.026, 14.643], [-7.283, 2.905, 14.655], [-1.047, 2.903, 14.655], [-4.165, 2.915, 14.671], [-8.857, 1.441, 15.836], [-8.868, 4.372, 15.83], [-5.72, 1.388, 15.848], [-11.997, 1.441, 15.836], [-2.609, 1.388, 15.848], [-11.986, 4.372, 15.83], [-2.58, 4.414, 15.847], [-5.75, 4.414, 15.848], [-10.426, -0.04, 16.665], [-4.165, 2.911, 16.672], [-10.426, 2.915, 16.684], [-7.296, 2.902, 16.682], [-1.034, 2.902, 16.683], [-1.02, 5.858, 16.695], [-7.31, 5.858, 16.695], [-4.164, 5.856, 16.723], [-10.426, 1.436, 17.543], [-10.427, 4.387, 17.544], [-7.292, 1.426, 17.558], [-1.038, 1.426, 17.559], [-4.165, 1.427, 17.562], [-4.164, 4.386, 17.56], [-7.302, 4.389, 17.558], [-1.029, 4.389, 17.558], [-8.859, 2.911, 18.433], [-11.994, 2.912, 18.434], [-5.739, 2.91, 18.428], [-8.86, 5.862, 18.436], [-11.994, 5.861, 18.436], [-2.59, 2.91, 18.428], [-5.733, 5.861, 18.45], [-2.596, 5.861, 18.45], [-1.033, 1.438, 19.324], [-10.427, 1.438, 19.316], [-7.296, 1.438, 19.322], [-4.164, 1.44, 19.321], [-1.033, 4.385, 19.322], [-10.427, 4.389, 19.317], [-7.297, 4.385, 19.321], [-4.164, 4.38, 19.321], [-1.033, 5.864, 20.2], [-10.427, 5.866, 20.195], [-7.297, 5.863, 20.197], [-4.164, 5.862, 20.195], [-1.032, 2.913, 20.203], [-10.427, 2.913, 20.195], [-7.297, 2.913, 20.201], [-4.164, 2.912, 20.201], [-11.991, 4.39, 21.078], [-8.863, 4.389, 21.075], [-5.732, 4.389, 21.077], [-2.596, 4.389, 21.079], [-11.99, 1.44, 21.076], [-8.864, 1.44, 21.075], [-5.73, 1.438, 21.074], [-2.598, 1.438, 21.076], [-1.032, 5.867, 21.954], [-10.427, 5.867, 21.953], [-7.297, 5.866, 21.95], [-4.164, 5.865, 21.949], [-1.033, 2.915, 21.956], [-10.427, 2.915, 21.954], [-7.296, 2.914, 21.952], [-4.163, 2.913, 21.951], [-1.03, 4.391, 22.836], [-10.427, 4.392, 22.836], [-7.299, 4.39, 22.83], [-4.164, 4.39, 22.831], [-1.031, 1.439, 22.834], [-10.428, 1.44, 22.834], [-7.298, 1.438, 22.828], [-4.163, 1.438, 22.828], [-11.991, 2.916, 23.716], [-8.864, 2.914, 23.712], [-5.731, 2.912, 23.706], [-2.595, 2.914, 23.71], [-11.991, 5.868, 23.714], [-8.864, 5.867, 23.71], [-5.729, 5.865, 23.704], [-2.596, 5.866, 23.71], [-1.029, 4.394, 24.594], [-10.429, 4.393, 24.595], [-7.298, 4.391, 24.583], [-4.163, 4.39, 24.582], [-1.029, 1.441, 24.592], [-10.43, 1.441, 24.592], [-7.298, 1.437, 24.581], [-4.163, 1.438, 24.58], [-1.027, 2.914, 25.472], [-10.432, 2.913, 25.474], [-7.299, 2.909, 25.457], [-4.162, 2.908, 25.456], [-1.029, 5.875, 25.475], [-10.429, 5.875, 25.475], [-7.299, 5.871, 25.46], [-4.162, 5.871, 25.458]]}}, {"contact_face": "(10-11)", "contact_strains_percent": [0.5, -2.4], "area_angstrom2": 49.3, "formula": "B56In27P26Ti30", "electron_barrier_eV": 0.25, "hole_barrier_eV": 1.09, "interface_energy_J_per_m2": 2.45, "rough_electron_barriers_at_the_semiconductors_upper_and_lower_faces_from_the_field_in_its_middle_eV": [0.1, 0.39], "k_mesh": [4, 4, 1], "largest_force_eV_per_angstrom": 0.105, "relaxation_settled": true, "thickest_mixed_layer_angstrom": 0.2, "contact_atoms": 86, "contact_atoms_over_3.6_angstrom_from_the_semiconductors": 60, "structure_from_the_learned_potential": {"lattice_angstrom": [[0.0, 5.904, 0.0], [-8.349, 0.0, 0.0], [4.056, 2.849, 42.487]], "species": ["B", "B", "B", "B", "Ti", "Ti", "Ti", "Ti", "B", "B", "B", "B", "B", "B", "B", "B", "Ti", "Ti", "Ti", "Ti", "B", "B", "B", "B", "P", "P", "Ti", "In", "In", "In", "P", "In", "P", "In", "In", "P", "In", "P", "P", "In", "P", "In", "In", "In", "P", "P", "In", "In", "P", "P", "In", "In", "P", "P", "In", "In", "P", "P", "In", "In", "P", "P", "In", "In", "P", "P", "In", "P", "In", "P", "In", "P", "In", "P", "In", "In", "Ti", "P", "P", "B", "B", "B", "B", "Ti", "Ti", "Ti", "Ti", "B", "B", "B", "B", "B", "B", "B", "B", "Ti", "Ti", "Ti", "Ti", "B", "B", "B", "B", "B", "B", "B", "B", "Ti", "Ti", "Ti", "Ti", "B", "B", "B", "B", "B", "B", "B", "B", "Ti", "Ti", "Ti", "Ti", "B", "B", "B", "B", "B", "B", "B", "B", "Ti", "Ti", "Ti", "Ti", "B", "B", "B", "B"], "cartesian_positions_angstrom": [[-0.99, 2.179, -18.772], [-5.171, 3.654, -18.769], [-0.995, 5.132, -18.765], [-5.169, 0.702, -18.766], [-3.361, 5.13, -18.447], [-3.361, 2.178, -18.445], [-7.53, 3.655, -18.414], [-7.533, 0.705, -18.41], [-1.559, 3.651, -18.1], [-5.735, 5.132, -18.092], [-1.553, 0.708, -18.087], [-5.72, 2.175, -18.08], [-2.655, 0.707, -16.718], [-2.645, 3.652, -16.718], [-6.841, 5.123, -16.712], [-6.827, 2.185, -16.689], [-5.014, 3.667, -16.417], [-0.828, 2.199, -16.415], [-0.876, 5.131, -16.389], [-5.01, 0.693, -16.385], [-3.229, 5.134, -16.153], [-3.191, 2.178, -16.072], [-7.382, 3.651, -16.028], [-7.365, 0.7, -16.014], [-0.308, 0.71, -14.476], [-4.234, 2.209, -14.458], [-6.672, 2.173, -14.294], [-6.541, 5.01, -13.964], [-3.442, 4.78, -13.889], [-0.997, 3.271, -13.206], [-6.331, 1.553, -11.726], [-4.18, 0.146, -11.466], [-2.012, 1.564, -11.439], [-0.003, 5.884, -11.349], [-6.238, 2.928, -9.517], [-4.173, 4.457, -9.432], [-2.093, 2.969, -9.33], [-8.322, 4.382, -9.31], [-6.242, 1.508, -7.353], [-4.195, 5.891, -7.31], [-2.098, 1.457, -7.278], [-8.323, 0.032, -7.278], [-2.087, 2.952, -5.218], [-6.262, 2.952, -5.218], [-4.174, 4.428, -5.218], [0.0, 4.428, -5.218], [0.0, 0.0, -3.131], [-4.174, 0.0, -3.131], [-2.087, 1.476, -3.131], [-6.262, 1.476, -3.131], [-6.262, 2.952, -1.044], [-2.087, 2.952, -1.044], [0.0, 4.428, -1.044], [-4.174, 4.428, -1.044], [-4.174, 0.0, 1.044], [0.0, 0.0, 1.044], [-6.262, 1.476, 1.044], [-2.087, 1.476, 1.044], [-2.087, 2.952, 3.131], [-6.262, 2.952, 3.131], [-4.174, 4.428, 3.131], [0.0, 4.428, 3.131], [0.0, 0.0, 5.218], [-4.174, 0.0, 5.218], [-2.087, 1.476, 5.218], [-6.262, 1.476, 5.218], [-6.264, 2.958, 7.267], [-4.177, 4.418, 7.28], [-2.106, 2.943, 7.32], [-0.012, 4.43, 7.35], [-8.279, 0.159, 9.299], [-6.244, 1.645, 9.42], [-4.406, 5.722, 9.478], [-2.16, 1.43, 9.466], [-5.685, 3.575, 11.243], [-2.279, 3.515, 11.54], [-1.889, 0.58, 11.815], [-8.237, 5.025, 11.892], [-4.251, 0.659, 12.034], [-1.149, 2.081, 13.457], [-1.161, 5.027, 13.509], [-5.353, 0.592, 13.545], [-5.314, 3.55, 13.56], [-7.658, 3.556, 13.853], [-7.711, 0.606, 13.885], [-3.51, 5.021, 13.896], [-3.513, 2.104, 13.904], [-5.894, 2.072, 14.157], [-1.695, 0.615, 14.172], [-5.876, 5.023, 14.183], [-1.68, 3.548, 14.187], [-2.81, 0.602, 15.555], [-6.979, 5.03, 15.554], [-6.977, 2.075, 15.558], [-2.792, 3.555, 15.567], [-0.998, 2.078, 15.881], [-0.992, 5.032, 15.882], [-5.171, 3.551, 15.9], [-5.17, 0.6, 15.911], [-7.536, 3.553, 16.23], [-7.54, 0.601, 16.236], [-3.359, 5.029, 16.243], [-3.36, 2.078, 16.245], [-0.293, 3.552, 17.596], [-0.296, 0.601, 17.598], [-4.466, 5.028, 17.604], [-4.466, 2.077, 17.605], [-2.659, 0.601, 17.936], [-2.658, 3.554, 17.938], [-6.835, 2.076, 17.935], [-6.834, 5.03, 17.935], [-0.852, 5.028, 18.28], [-0.852, 2.077, 18.279], [-5.025, 0.6, 18.285], [-5.026, 3.552, 18.284], [-1.959, 5.028, 19.637], [-1.958, 2.076, 19.636], [-6.134, 0.6, 19.636], [-6.133, 3.552, 19.636], [-4.324, 2.077, 19.98], [-4.323, 5.029, 19.98], [-0.149, 3.553, 19.974], [-0.15, 0.601, 19.974], [-2.516, 0.6, 20.32], [-2.516, 3.552, 20.32], [-6.692, 2.076, 20.318], [-6.691, 5.028, 20.318], [-3.623, 0.601, 21.677], [-3.623, 3.552, 21.677], [-7.8, 2.076, 21.669], [-7.801, 5.028, 21.669], [-5.987, 3.554, 22.016], [-5.987, 0.6, 22.016], [-1.814, 5.028, 22.021], [-1.814, 2.078, 22.02], [-4.181, 2.077, 22.361], [-4.178, 5.028, 22.358], [-8.359, 3.553, 22.352], [-8.36, 0.599, 22.351]]}, "structure_relaxed_in_r2scan": {"lattice_angstrom": [[0.0, 5.904, 0.0], [-8.349, 0.0, 0.0], [4.102, 2.845, 42.508]], "species": ["B", "B", "B", "B", "Ti", "Ti", "Ti", "Ti", "B", "B", "B", "B", "B", "B", "B", "B", "Ti", "Ti", "Ti", "Ti", "B", "B", "B", "B", "P", "P", "Ti", "In", "In", "In", "P", "In", "P", "In", "In", "P", "In", "P", "P", "In", "P", "In", "In", "In", "P", "P", "In", "In", "P", "P", "In", "In", "P", "P", "In", "In", "P", "P", "In", "In", "P", "P", "In", "In", "P", "P", "In", "P", "In", "P", "In", "P", "In", "P", "In", "In", "Ti", "P", "P", "B", "B", "B", "B", "Ti", "Ti", "Ti", "Ti", "B", "B", "B", "B", "B", "B", "B", "B", "Ti", "Ti", "Ti", "Ti", "B", "B", "B", "B", "B", "B", "B", "B", "Ti", "Ti", "Ti", "Ti", "B", "B", "B", "B", "B", "B", "B", "B", "Ti", "Ti", "Ti", "Ti", "B", "B", "B", "B", "B", "B", "B", "B", "Ti", "Ti", "Ti", "Ti", "B", "B", "B", "B"], "cartesian_positions_angstrom": [[-0.996, 2.185, -18.788], [-5.172, 3.663, -18.781], [-0.998, 5.139, -18.781], [-5.172, 0.708, -18.783], [-3.362, 5.138, -18.465], [-3.364, 2.181, -18.456], [-7.522, 3.668, -18.438], [-7.533, 0.712, -18.429], [-1.555, 3.659, -18.122], [-5.731, 5.141, -18.106], [-1.551, 0.714, -18.105], [-5.717, 2.181, -18.09], [-2.648, 0.709, -16.74], [-2.63, 3.658, -16.739], [-6.826, 5.134, -16.731], [-6.822, 2.193, -16.723], [-5.006, 3.666, -16.442], [-0.817, 2.208, -16.448], [-0.854, 5.141, -16.423], [-5.006, 0.706, -16.409], [-3.204, 5.134, -16.172], [-3.16, 2.184, -16.086], [-7.353, 3.66, -16.046], [-7.351, 0.714, -16.051], [-0.288, 0.711, -14.502], [-4.211, 2.219, -14.47], [-6.673, 2.201, -14.346], [-6.604, 5.018, -13.882], [-3.582, 4.866, -13.923], [-1.178, 3.251, -13.284], [-6.314, 1.544, -11.71], [-4.168, 0.13, -11.439], [-2.004, 1.512, -11.424], [0.025, 5.909, -11.265], [-6.228, 2.917, -9.509], [-4.166, 4.44, -9.423], [-2.079, 2.947, -9.341], [-8.313, 4.368, -9.283], [-6.236, 1.501, -7.346], [-4.188, 5.884, -7.311], [-2.096, 1.454, -7.276], [-8.32, 0.038, -7.272], [-2.087, 2.952, -5.218], [-6.262, 2.952, -5.218], [-4.174, 4.428, -5.218], [0.0, 4.428, -5.218], [0.0, 0.0, -3.131], [-4.174, 0.0, -3.131], [-2.087, 1.476, -3.131], [-6.262, 1.476, -3.131], [-6.262, 2.952, -1.044], [-2.087, 2.952, -1.044], [0.0, 4.428, -1.044], [-4.174, 4.428, -1.044], [-4.174, 0.0, 1.044], [0.0, 0.0, 1.044], [-6.262, 1.476, 1.044], [-2.087, 1.476, 1.044], [-2.087, 2.952, 3.131], [-6.262, 2.952, 3.131], [-4.174, 4.428, 3.131], [0.0, 4.428, 3.131], [0.0, 0.0, 5.218], [-4.174, 0.0, 5.218], [-2.087, 1.476, 5.218], [-6.262, 1.476, 5.218], [-6.255, 2.944, 7.291], [-4.169, 4.409, 7.264], [-2.091, 2.941, 7.328], [-0.001, 4.43, 7.352], [-8.294, 0.175, 9.308], [-6.24, 1.623, 9.444], [-4.412, 5.68, 9.485], [-2.165, 1.427, 9.451], [-5.631, 3.54, 11.211], [-2.336, 3.524, 11.453], [-1.896, 0.582, 11.832], [-8.237, 5.031, 11.929], [-4.266, 0.651, 12.039], [-1.16, 2.071, 13.484], [-1.186, 5.021, 13.503], [-5.383, 0.599, 13.552], [-5.364, 3.556, 13.558], [-7.694, 3.553, 13.88], [-7.725, 0.617, 13.88], [-3.532, 5.023, 13.896], [-3.533, 2.1, 13.912], [-5.922, 2.082, 14.166], [-1.712, 0.612, 14.172], [-5.895, 5.026, 14.198], [-1.714, 3.544, 14.173], [-2.826, 0.603, 15.544], [-6.997, 5.033, 15.557], [-6.988, 2.079, 15.566], [-2.812, 3.557, 15.557], [-1.023, 2.082, 15.89], [-1.009, 5.032, 15.886], [-5.189, 3.551, 15.905], [-5.183, 0.603, 15.903], [-7.553, 3.557, 16.231], [-7.55, 0.604, 16.234], [-3.372, 5.029, 16.238], [-3.371, 2.081, 16.239], [-0.3, 3.556, 17.598], [-0.301, 0.602, 17.598], [-4.472, 5.031, 17.602], [-4.468, 2.08, 17.605], [-2.661, 0.6, 17.933], [-2.658, 3.556, 17.936], [-6.838, 2.079, 17.941], [-6.838, 5.031, 17.946], [-0.851, 5.031, 18.279], [-0.851, 2.079, 18.278], [-5.024, 0.602, 18.282], [-5.027, 3.556, 18.278], [-1.951, 5.031, 19.637], [-1.947, 2.078, 19.642], [-6.121, 0.602, 19.64], [-6.121, 3.556, 19.639], [-4.309, 2.079, 19.979], [-4.312, 5.03, 19.981], [-0.141, 3.553, 19.979], [-0.135, 0.604, 19.976], [-2.502, 0.603, 20.319], [-2.502, 3.556, 20.319], [-6.676, 2.079, 20.316], [-6.679, 5.03, 20.314], [-3.598, 0.604, 21.68], [-3.596, 3.555, 21.68], [-7.772, 2.078, 21.677], [-7.773, 5.031, 21.675], [-5.958, 3.554, 22.006], [-5.96, 0.602, 22.013], [-1.786, 5.029, 22.027], [-1.788, 2.078, 22.022], [-4.144, 2.08, 22.366], [-4.145, 5.03, 22.359], [-8.324, 3.555, 22.356], [-8.33, 0.603, 22.352]]}}], "notes_on_the_results": {"notes": ["in cell 1 the two interfaces together are rich in the semiconductor's anions, as the search could choose among a face's endings and add atoms; a real contact with fewer to draw on could have another barrier", "the search could add or remove atoms at the chemical potentials given, as if from a reservoir, and the interface energy includes what that gained; had the two crystals been their only source, with pure elements left over, the same cells would give 3.28 J/m², or less if those elements reacted in turn"]}, "run_times": ["structure search with the learned potential PET-MAD, 3 runs (139 to 216 atoms): 818 to 1,346 s each on 16 vCPUs (AMD EPYC).", "r²SCAN relaxation in our DFT code, 2 runs (139 to 216 atoms): 107 to 316 s each on 16 vCPUs (AMD EPYC).", "r²SCAN single point in our DFT code (216 atoms): 862 s on 16 vCPUs (AMD EPYC).", "r²SCAN single point in our DFT code (139 atoms): 130 s on 16 vCPUs (AMD EPYC)."]}